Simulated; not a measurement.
{"formula": "Ba2CaPd3Sb4", "space_group": "P-4m2", "property": "Mössbauer parameters", "of": {"nucleus": "121Sb"}, "method": {"name": "r²SCAN+rVV10", "program": "dft", "known_error": "In our tests its isomer shifts missed 16 measured ones by 0.5 mm/s on average, and its quadrupole couplings missed 83 measured ones of various elements, three of them Sb's, by 10% in the median."}, "notes": ["The parameters are for atoms at rest. Velocities are for the γ ray of 37.13 keV. The coupling is eQVzz, for the ground level's tabulated quadrupole moment Q of −543 mb (Stone, IAEA, INDC(NDS)-0833, 2021). A site's number counts its element's sites in the structure's order.", "The isomer shift is against InSb, from the density at the nucleus by a straight line that is fitted to the measured shifts of 16 sites. In our tests that line put InSb itself at +0.47 mm/s, and not at zero. How well it ranks similar crystals hasn't been tested.", "Spin–orbit coupling is left out, which can move the gradients at and beside Sb. In our tests it moved some heavy elements' by next to nothing, and Bi's in Bi₂Se₃ by over half."], "values": {"sites": {"Sb1": {"isomer_shift_mm_per_s": -0.58, "quadrupole_coupling_mm_per_s": 9.81, "Vzz_1e21_V_per_m2": -22.4, "asymmetry": 0, "Vzz_axis": "along c"}, "Sb2": {"isomer_shift_mm_per_s": -0.6, "quadrupole_coupling_mm_per_s": 10.87, "Vzz_1e21_V_per_m2": -24.8, "asymmetry": 0, "Vzz_axis": "along c"}, "Sb3": {"isomer_shift_mm_per_s": 0.99, "quadrupole_coupling_mm_per_s": 10.62, "Vzz_1e21_V_per_m2": -24.2, "asymmetry": 0.32, "Vzz_axis": "at right angles to c"}}, "mean_isomer_shift_mm_per_s": 0.2}, "structure": {"cell": {"a": 4.758, "c": 11.652}, "sites": [["Ba", "2g", 0, 0.5, 0.2645], ["Ca", "1a", 0, 0, 0], ["Pd", "1b", 0.5, 0.5, 0], ["Pd", "2g", 0, 0.5, 0.6114], ["Sb", "1c", 0.5, 0.5, 0.5], ["Sb", "1d", 0, 0, 0.5], ["Sb", "2g", 0, 0.5, 0.8455]], "relaxed_in": "r²SCAN+rVV10", "starting_structure": "a calculated one from the Alexandria database"}, "ground_state": {"method": "r²SCAN+rVV10", "program": "dft", "energy_above_hull_meV_per_atom": 67, "magnetic_order": "none"}, "notes_on_the_results": {"notes": ["By Löwdin's projections, Sb1's valence shell holds 1.62 s and 3.34 p electrons, of which the p orbital along the axis of Vzz holds 1.27 electrons, and the two across it 1.04 each on average; Sb2's valence shell holds 1.62 s and 3.34 p electrons, of which the p orbital along the axis of Vzz holds 1.28 electrons, and the two across it 1.03 each on average; Sb3's valence shell holds 1.53 s and 3.83 p electrons, of which the p orbital along the axis of Vzz holds 1.39 electrons, and the two across it 1.22 each on average. These counts move charge from anions to cations, so they compare only between sites with like neighbours, and to about 0.03 electron. In our tests such counts followed large changes of a gradient, but not always those of about 10%. In a few test crystals an s electron was worth about −19 mm/s of shift, and a p electron +1."]}, "run_times": {"this_property": ["r²SCAN+rVV10 single point with electric field gradients, 2 runs (10 atoms): 20 s (726 k-points) and 31 s (1,440 k-points) on 16 vCPUs (AMD EPYC).", "r²SCAN+rVV10 single point (10 atoms, 384 k-points): 66 s on 4 vCPUs (AMD EPYC).", "Together these used 18 vCPU-minutes."]}}